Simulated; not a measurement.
{"formula": "InSb", "space_group": "F-43m", "property": "surface energy and band edges", "of": {"face": "(1 1 0)", "termination": "InSb, with InSb at 2.31 Å beneath it as cut"}, "method": {"name": "r²SCAN+rVV10 on a slab, with HSE06 for the band edges that are marked so", "program": "dft", "known_error": "In our tests on ten faces, ionisation energies were on average 0.4 eV off in HSE06 and 0.8 in r²SCAN, and up to 1.1 and 1.7 too low (MgO), and seven faces' affinities 0.3 and 0.4 eV off on average, and up to 0.9 and 1.2; the surface energy is untested."}, "notes": ["The cut breaks 6.7 In–Sb (2.82 Å) bonds per nm², for the two new faces together.", "The slab is bare and stoichiometric. A learned potential (PET-OMat) chose its cut and starting positions, from which r²SCAN+rVV10 relaxed it, with its middle held. A reconstruction may have been missed.", "The remaining notes are on the crystal's structure and ground state.", "With spin–orbit coupling a gap in r²SCAN+rVV10 is usually too narrow, so it needn't be nearer the real one than the gap without."], "caution": "Some of these results are doubtful; see the notes after them.", "values": {"surface_energy_J_per_m2": 0.55, "ionisation_energy_eV": 4.71, "electron_affinity_eV": 4.6, "ionisation_energy_hse06_eV": 4.82, "electron_affinity_hse06_eV": 4.46, "gap_at_face_eV": 0.11, "tensile_surface_stress_averaged_over_directions_N_per_m": 0.4, "outer_atoms_move_out_from_slab_middle_A": {"In": -0.56, "Sb": 0.3}}, "measured": ["The measured electron affinity is 4.59 eV (quoted by Menon et al., Nanoscale Advances, 2023).", "A measured value depends on the face, and on how clean and flat the surface was.", "Measured: electron affinity 4.59 eV (single crystal, (110) face, photoelectric threshold minus gap).", "Measured: ionisation energy 4.77 eV (single crystal, (110) face, 300 K, p-type, 5e14 cm-3, photoelectric emission).", "Measured: ionisation energy 4.77 eV (single crystal, (110) face, photoelectric threshold)."], "structure": {"cell": {"a": 6.522}, "sites": [["In", "4a", 0, 0, 0], ["Sb", "4c", 0.25, 0.25, 0.25]], "relaxed_in": "r²SCAN+rVV10", "starting_structure": "a measured one from the Crystallography Open Database", "slab": {"atoms": 20, "thickness_A": 23.1, "surface_cell": {"a": 4.61, "b": 6.52, "gamma": 90.0}}}, "ground_state": {"method": "r²SCAN+rVV10", "program": "dft", "energy_above_hull_meV_per_atom": 0, "magnetic_order": "none"}, "notes_on_the_results": {"notes": ["The values leave out spin–orbit coupling, which takes the crystal's gap from 0.11 to 0.00 eV, and can move both band edges. If it inverts the bands, the real face may have states that cross the gap.", "The remaining notes are on the crystal's structure and ground state.", "In r²SCAN+rVV10, a gap as narrow as this crystal's is often half the real one, or less."]}, "run_times": {"this_property": ["The learned potential PET-OMat, first guess at the structure, which DFT may not use (2 atoms): 9 s on 4 vCPUs (AMD EPYC).", "The learned potential PET-OMat, screening and relaxations of candidate slabs, 4 runs (at most 128 atoms): from 34 s (1 face) to 77 s (7 faces) on 16 vCPUs (AMD EPYC), summing to 3.2 min.", "r²SCAN+rVV10 relaxation in a fixed cell, 6 runs (cell with vacuum): from 1.7 min (14 atoms, 20 k-points, 3 steps) to 15 min (44 atoms, 9 k-points, 5 steps) on 16 vCPUs (Intel Xeon), summing to 35 min.", "r²SCAN+rVV10 single point, 9 runs: from 6 s (2 atoms, 525 k-points) to 70 s (20 atoms, 9 k-points, cell with vacuum) on 4 vCPUs, summing to 5.0 min.", "r²SCAN+rVV10 single point, 10 runs: from 26 s (12 atoms, 144 k-points, cell with vacuum) to 10 min (44 atoms, 42 k-points, cell with vacuum) on 16 vCPUs, summing to 29 min.", "r²SCAN+rVV10 single point with band energies, 3 runs (cell with vacuum): from 96 s (20 atoms, 35 k-points, bands at 22 k-points) to 5.7 min (44 atoms, 16 k-points, bands at 17 k-points) on 16 vCPUs, summing to 10 min.", "r²SCAN+rVV10 single point with band energies, 2 runs (2 atoms, bands at 1 k-point): 4 s (6×6×6 k-mesh) and 5 s (7×7×7 k-mesh) on 4 vCPUs (Intel Xeon).", "HSE06 single point, 4 runs: from 5 s (2 atoms, 6×6×6 k-mesh) to 31 min (32 atoms, 6 k-points, cell with vacuum) on 16 vCPUs, summing to 37 min.", "HSE06 single point with band energies, 3 runs (2 atoms, 6×6×6 k-mesh, bands at 2 k-points): 9 to 21 s each on 16 vCPUs (Intel Xeon), summing to 40 s.", "Together these used 31 vCPU-hours.", "These runs were for 4 cuts of its faces together."]}}